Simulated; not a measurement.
{"formula": "CaY2Zn", "space_group": "P4/mmm", "property": "a calculation that gave no result", "of": {"calculation": "the spins' linear response", "settings": {"transition": "Néel", "functional": "r2SCAN"}}, "method": {"name": "the spins' linear response, for the crystal as relaxed in r²SCAN", "program": "dft"}, "caution": "The crystal's structure or ground state is in some doubt; see the notes after the results.", "structure": {"cell": {"a": 3.619, "c": 9.247}, "sites": [["Ca", "1a", 0, 0, 0], ["Y", "2h", 0.5, 0.5, 0.3188], ["Zn", "1b", 0, 0, 0.5]], "relaxed_in": "r²SCAN", "starting_structure": "a calculated one from the Alexandria database"}, "ground_state": {"method": "r²SCAN", "program": "dft", "energy_above_hull_meV_per_atom": 72, "magnetic_order": "antiferromagnetic"}, "notes_on_the_results": {"notes": ["The calculation in r²SCAN gave no ordering temperature. The response couldn't be completed, as happens where a moment dies on the finer mesh or the state is unstable, so there are no values.", "The remaining notes are on the crystal's structure and ground state.", "Only some starts reach its moments, and DFT often gives such a metal moments that the real one lacks, so this one's may not be real."]}, "run_times": {"this_calculation": ["r²SCAN single point (8 atoms, 64 k-points, spin-polarised, light settings): 21 s on 4 vCPUs (Intel Xeon).", "r²SCAN single point with exchange couplings, stopped by an error (8 atoms, 512 k-points, spin-polarised): 22 s on 16 vCPUs (AMD EPYC).", "Together these used 7.3 vCPU-minutes."]}}